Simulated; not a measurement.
{"formula": "Sc2Ir3Ge", "space_group": "R-3m", "property": "electric field gradients and quadrupole couplings", "method": {"name": "r²SCAN", "program": "dft", "known_error": "These runs use's own PAW data, which differ from the ground state's."}, "notes": ["The gradients are for atoms at rest. Vzz is the tensor's principal value of largest size. A coupling is the size of eQVzz/h, for the isotope's tabulated quadrupole moment Q (Stone, IAEA, INDC(NDS)-0833, 2021).", "Spin–orbit coupling is left out, which can move the gradients at and beside Ir. In our tests it moved some heavy elements' by next to nothing, and Bi's in Bi₂Se₃ by over half."], "caution": "Some of these results are doubtful; see the notes after them.", "values": {"sites": {"Sc": {"Vzz_1e21_V_per_m2": -0.25, "asymmetry": 0.0, "isotope": "45Sc", "quadrupole_coupling_size_MHz": 1.36, "highest_NQR_line_MHz": 0.291}, "Ir": {"Vzz_1e21_V_per_m2": -24.0, "asymmetry": 0.99, "isotope": "191Ir", "quadrupole_coupling_size_MHz": 474, "highest_NQR_line_MHz": 273}, "Ge": {"Vzz_1e21_V_per_m2": -7.92, "asymmetry": 0.0, "isotope": "73Ge", "quadrupole_coupling_size_MHz": 37.5, "highest_NQR_line_MHz": 6.25}}}, "structure": {"cell": {"a": 5.411, "c": 11.639}, "sites": [["Sc", "6c", 0, 0, 0.3734], ["Ir", "9d", 0.5, 0, 0.5], ["Ge", "3a", 0, 0, 0]], "relaxed_in": "r²SCAN", "starting_structure": "a calculated one from the Alexandria database"}, "ground_state": {"method": "r²SCAN", "program": "dft", "energy_above_hull_meV_per_atom": 78, "magnetic_order": "none"}, "notes_on_the_results": {"notes": ["By Löwdin's projections in the DFT code, Ir's d orbitals hold 8.09 electrons, and dxy + dx²−y² − (dxz + dyz)/2 − dz² is +0.15, with z along the axis of Vzz. These counts move charge from anions to cations, so they compare only between sites with like neighbours, and to about 0.03 electron. A positive imbalance makes Vzz more positive, but uneven p orbitals, which aren't counted, often outweigh it.", "The gradient at Ir is less sure than the known error says.", "At Sc and Ge, a coarser mesh of k-points may change the gradient by up to a quarter, or by 0.04 × 10²¹ V/m² where it is small.", "Where the asymmetry is near 1, Vzz's sign and axis say little."]}, "run_times": {"this_property": ["r²SCAN single point with electric field gradients (6 atoms, 17×17×17 k-mesh): 3.4 min on 4 vCPUs (Intel Xeon).", "r²SCAN single point with electric field gradients on a coarser k-mesh as a check (6 atoms, 13×13×13 k-mesh): 32 s on 4 vCPUs (Intel Xeon).", "r²SCAN single point (6 atoms, 10×10×10 k-mesh): 17 s on 4 vCPUs (AMD EPYC).", "Together these used 17 vCPU-minutes."]}}